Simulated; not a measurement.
{"formula": "La2Ag2O5", "space_group": "C2/m", "property": "vacancy", "of": {"defect": "O vacancy", "site": ["O", "4i", 0.4089, 0, 0.6221], "charge": 0}, "method": {"name": "r²SCAN supercell, relaxed in a fixed cell", "program": "dft", "known_error": "In 25 pure metals the vacancy's energy was 0.3 eV from the measured one on average and up to 1.1 eV off, and O's in twelve oxides 0.8 eV and up to 1.9; no alloy or metallic compound was checked, and of magnetic compounds only two oxides, whose O vacancies were 0.3 and 0.9 eV too high."}, "notes": ["It is in a supercell of 54 atoms that repeats every 9.3 Å.", "In the compound the chemical potential of O is at most its element's, and wherever it is lower, the vacancy costs less by as much.", "An element's sites are numbered in the order in which the structure lists them."], "caution": "The crystal's structure or ground state is in some doubt; see the notes after the results.", "structure": {"cell": {"a": 13.17, "b": 4.243, "c": 5.233, "beta": 110.7}, "sites": [["Ag", "4i", 0.1056, 0, 0.4029], ["La", "4i", 0.3811, 0, 0.0996], ["O", "2a", 0, 0, 0], ["O", "4i", 0.1931, 0, 0.8234], ["O", "4i", 0.4089, 0, 0.6221]], "relaxed_in": "r²SCAN", "starting_structure": "a calculated one from the Alexandria database"}, "values": {"formation_energy_with_its_atom_put_in_its_element_eV": 0.99, "the_same_with_no_atom_moved_eV": 2.1, "element_as": "O₂ molecules", "change_of_net_moment_muB": 0.0}, "ground_state": {"method": "r²SCAN", "program": "dft", "energy_above_hull_meV_per_atom": 63, "magnetic_order": "none"}, "notes_on_the_results": {"notes": ["Of the sites that DFT relaxed, the cheapest is O3.", "Relaxing moves the nearest atoms: 2 Ag by 0.23 Å inwards. The only distance that shortens by 0.4 Å or more, to under 3.6 Å, is O–O, from 4.24 to 3.25 Å.", "A learned potential (PET-OMat) gave DFT its first guesses, and found no other low minimum by pushing the atoms around this vacancy. From the undistorted crystal, DFT reached the same energy. Also relaxed: O1, 0.18 eV higher (its largest move is O's 0.29 Å); O2, 0.27 eV higher (its largest move is O's 0.96 Å). That comparison is only on the relaxation's coarser k-points.", "The remaining notes are on the crystal's structure and ground state.", "By the formula's charges, there are holes on its Ag or its anions, which r²SCAN may spread too far. So the real crystal may have moments or a gap, as most other salts with such holes do in our calculations."]}, "run_times": {"this_property": ["The learned potential PET-OMat, relaxations of a supercell with a vacancy (53 atoms, 3 defect positions): 33 s on 16 vCPUs (Intel Xeon).", "r²SCAN relaxation in a fixed cell, 6 runs (18 k-points): from 19 s (53 atoms, 7 steps) to 1.7 min (53 atoms, 9 steps) on 16 vCPUs, summing to 5.3 min.", "r²SCAN single point, 16 runs: from 12 s (9 atoms, 1,050 k-points) to 3.0 min (53 atoms, 175 k-points) on 16 vCPUs (AMD EPYC), summing to 14 min.", "r²SCAN single point (9 atoms, 108 k-points): 12 s on 4 vCPUs (AMD EPYC).", "Together these used 5.4 vCPU-hours.", "Its runs, timed or not, include those on the perfect crystal, but not any shared ones behind its element's energy."]}}